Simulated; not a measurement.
{"formula": "CeU2S5", "space_group": "Pna2_1", "property": "electric field gradients and quadrupole couplings", "method": {"name": "r²SCAN", "program": "dft", "known_error": "In our tests on 74 crystals, none a known magnet or with a U, 83 quadrupole couplings lay typically 10% from the measured ones, but small ones can be far off, and in four salts with nearly degenerate d orbitals Fe's Mössbauer splittings were mostly 1.6 to 3 times too large."}, "notes": ["The gradients are for atoms at rest. Vzz is the tensor's principal value of largest size. A coupling is the size of eQVzz/h, for the isotope's tabulated quadrupole moment Q (Stone, IAEA, INDC(NDS)-0833, 2021). A site's number counts its element's sites in the structure's order.", "Spin–orbit coupling is left out, which can move the gradients at and beside Ce and U. In our tests it moved some heavy elements' by next to nothing, and Bi's in Bi₂Se₃ by over half.", "The gradients are those of the magnetic state, whose order, uneven filling of the orbitals or slight distortion can give a site a gradient or an asymmetry that the structure's symmetry forbids. Where it makes a site's atoms differ, the largest is given. An NQR line leaves out the hyperfine field of that order, which would split it.", "The remaining notes are on the crystal's structure and ground state.", "r²SCAN leaves the 4f electron of trivalent Ce at the Fermi level, which can make an insulator a metal. A partly filled 4f shell has several states in r²SCAN, and a calculation can end in one that is up to 0.1 eV per atom above the lowest.", "A partly filled 5f shell has several states in r²SCAN, and a calculation can end in one that is up to 0.1 eV per atom above the lowest, with another gap and another ranking of the magnetic orders.", "The ground state's moments on uranium are the spins alone, without the orbital moments that spin–orbit coupling brings. The real moments on uranium, and their order, may be quite different, or they may vanish.", "r²SCAN puts the filled 5f levels of uranium too high and the empty ones too low, so the real gap may be much wider than r²SCAN's.", "r²SCAN can choose the wrong magnetic order, or give one to a crystal that really has none."], "caution": "The crystal's structure or ground state is in some doubt; see the notes after the results.", "structure": {"cell": {"a": 11.945, "b": 7.511, "c": 8.119}, "sites": [["Ce", "4a", 0.1763, 0.0241, 0], ["U", "4a", 0.009, 0.5723, 0.2455], ["U", "4a", 0.178, 0.0191, 0.4976], ["S", "4a", 0.0006, 0.9563, 0.2458], ["S", "4a", 0.0949, 0.6655, 0.5403], ["S", "4a", 0.0992, 0.6579, 0.9568], ["S", "4a", 0.1868, 0.3305, 0.2459], ["S", "4a", 0.215, 0.3025, 0.7464]], "relaxed_in": "r²SCAN", "starting_structure": "a calculated one from the Materials Project"}, "values": {"sites": {"Ce": {"Vzz_1e21_V_per_m2": null}, "U1": {"Vzz_1e21_V_per_m2": null}, "U2": {"Vzz_1e21_V_per_m2": null}, "S1": {"Vzz_1e21_V_per_m2": -2.34, "asymmetry": 0.52, "Vzz_axis": "towards a neighbouring U", "isotope": "33S", "quadrupole_coupling_size_MHz": 3.93, "highest_NQR_line_MHz": 2.05}, "S2": {"Vzz_1e21_V_per_m2": -2.1, "asymmetry": 0.56, "Vzz_axis": "at 17° to its shortest bond (to U)", "isotope": "33S", "quadrupole_coupling_size_MHz": 3.53, "highest_NQR_line_MHz": 1.85}, "S3": {"Vzz_1e21_V_per_m2": -2.28, "asymmetry": 0.4, "Vzz_axis": "at 12° to its shortest bond (to U)", "isotope": "33S", "quadrupole_coupling_size_MHz": 3.83, "highest_NQR_line_MHz": 1.96}, "S4": {"Vzz_1e21_V_per_m2": -2.7, "asymmetry": 0.34, "Vzz_axis": "at 24° to its shortest bond (to U)", "isotope": "33S", "quadrupole_coupling_size_MHz": 4.53, "highest_NQR_line_MHz": 2.31}, "S5": {"Vzz_1e21_V_per_m2": 2.11, "asymmetry": 0.39, "Vzz_axis": "at 89° to its shortest bond (to U)", "isotope": "33S", "quadrupole_coupling_size_MHz": 3.54, "highest_NQR_line_MHz": 1.81}}}, "ground_state": {"method": "r²SCAN", "program": "dft", "energy_above_hull_meV_per_atom": 0, "magnetic_order": "ferromagnetic"}, "notes_on_the_results": {"notes": ["In 10²¹ V/m², Vzz comes out as +6.56 (asymmetry 0.13) at Ce, +12.2 (asymmetry 0.43) at U1 and +17.0 (asymmetry 0.67) at U2. That isn't given as a value, since the f shell may be partly filled, and this calculation can't be relied on for which of its orbitals are filled.", "By Löwdin's projections, S1's p orbital along the axis of Vzz holds 1.58 electrons, and the two across it 1.53 each on average; S3's p orbital along the axis of Vzz holds 1.52 electrons, and the two across it 1.50 each on average; S4's p orbital along the axis of Vzz holds 1.56 electrons, and the two across it 1.54 each on average. These counts move charge from anions to cations, so they compare only between sites with like neighbours, and to about 0.03 electron. In our tests an imbalance of under 0.2 electron followed the gradient poorly.", "The remaining notes are on the crystal's structure and ground state.", "The ground state's band edges weren't searched for again with spin–orbit coupling, so its gap with that may be too wide."]}, "run_times": {"this_property": ["r²SCAN single point with electric field gradients (32 atoms, 72 k-points, spin-polarised): 35 min on 16 vCPUs (Intel Xeon).", "r²SCAN single point (32 atoms, 72 k-points, spin-polarised): 37 min on 16 vCPUs (Intel Xeon).", "Together these used 19 vCPU-hours."]}}